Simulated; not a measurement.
{"formula": "BaAgTeF", "space_group": "P4/nmm", "property": "point defect", "of": {"defect": "Ba vacancy"}, "method": {"name": "r²SCAN+rVV10 supercell at one k-point, searched from several starting structures in PBEsol, corrected for its size, and set against HSE06's band edges", "program": "VASP 6.6.1, with our DFT code for the band edges and the permittivity, and pydefect 0.10.1 for the correction"}, "notes": ["Charges from +2 to −2 were calculated, in a supercell of 48 atoms whose images lie 10.1 Å apart. There, at one mean-value k-point, away from Γ, VASP relaxed 16 defect structures with PBEsol, and then, with r²SCAN+rVV10, the best at each charge that the defect held. A relaxation stops, often at its first step in the second functional, once it is predicted to gain under 4 meV more in the first or 8 meV in the second, and that gain is counted. One that runs out of steps may have up to 50 meV left. The size correction (after Kumagai and Oba) uses a static permittivity of 12.3 to 13.2 by axis.", "At a charge of 0 or above, the vacancy's holes can bond the anions around it in many ways. So further starting structures brought those anions together, or moved one towards the empty site. The most promising new structures, if any, were also relaxed in r²SCAN+rVV10, and count where it finds them clearly lower. A still lower one isn't ruled out.", "The remaining notes are on the crystal's structure and ground state.", "r²SCAN+rVV10 puts Cu's and Ag's filled d levels too high, so such a compound's gap is typically 0.6 to 1.1 eV too narrow, and can close.", "With spin–orbit coupling a gap in r²SCAN+rVV10 is usually too narrow, so it needn't be nearer the real one than the gap without."], "caution": "Some of these results are doubtful; see the notes after them.", "values": {"host_band_gap_eV": 2.52, "stable_charges": [-1, -2], "further_charges_may_be_stable": true, "transition_levels": [{"charges": "-1/-2", "above_valence_band_eV": null, "below_conduction_band_eV": null}], "formation_energy_with_fermi_level_at_valence_band_top_eV": {"-1": null, "-2": 2.22}, "formation_energy_with_fermi_level_in_mid_gap_eV": -0.3, "growth_for_these_energies": {"favours_the_defect": "most", "chemical_potentials_from_elements_at_0_K_eV": {"Ba": -4.79}, "in_equilibrium_with": ["elemental Te", "solid BaF₂ from the Materials Project", "solid Ag₂Te from the Materials Project"]}, "opposite_growth": {"chemical_potentials_from_elements_at_0_K_eV": {"Ba": -3.52}, "in_equilibrium_with": ["elemental Ag", "solid BaTe from the Materials Project", "solid Ba₂TeF₂ from Alexandria"], "adds_to_formation_energy_eV": 1.27}}, "structure": {"origin_choice": 2, "cell": {"a": 4.529, "c": 9.544}, "sites": [["Ag", "2a", 0.75, 0.25, 0], ["Ba", "2c", 0.25, 0.25, 0.3538], ["Te", "2c", 0.25, 0.25, 0.8129], ["F", "2b", 0.75, 0.25, 0.5]], "relaxed_in": "r²SCAN+rVV10", "starting_structure": "a calculated one from the Materials Project"}, "ground_state": {"method": "r²SCAN+rVV10", "program": "our DFT code", "energy_above_hull_meV_per_atom": 0, "magnetic_order": "none"}, "notes_on_the_results": {"notes": ["Aligned by the mean electrostatic potential, HSE06's valence-band top lies 0.31 eV below r²SCAN+rVV10's, and its conduction-band bottom 0.16 eV above r²SCAN+rVV10's, whose gap is 2.05 eV with the supercell's settings. These values leave out spin–orbit coupling, which narrows the ground state's gap by 0.20 eV. Unless it is said below, a deep level stays put while those edges move, so its depth changes by that edge's shift.", "The level (−1/−2) isn't settled: at a charge of −1, no state was found that holds its hole, but with a calculated band mass of 0.82 free-electron masses that would be bound too tightly for a hydrogen-like model. It isn't known whether the defect can turn positive.", "At a charge of −2, its 4 nearest F (at first 2.66 Å away) move about 0.3 Å outwards.", "These further numbers aren't settled. With a calculated band mass of 0.82 free-electron masses, a hydrogen-like model would bind the hole at a charge of −1 by roughly 0.28 eV, though it doesn't hold for so tight an orbit.", "Whether a charge more positive than −1 is stable isn't known, since that turns on an energy that this method can't give.", "These numbers aren't settled, and are only for information. With the Fermi level at the valence-band top, the formation energy came out at 3.31 eV at a charge of +2, 2.88 eV at +1, 1.90 eV or less at 0 and 1.97 eV or less at −1. A bound isn't a run's energy, but that of the next charge with a weakly bound carrier added.", "F₂ is taken as no richer than at 1000 K and 1 bar, and all else is at 0 K. With the Fermi level less than 1.41 eV below the conduction-band bottom its energy is below zero, so it would form until it had pushed the Fermi level back.", "HSE06 often makes so wide a gap too narrow, by a few tenths of an eV or, in the widest, by over 2 eV, so levels may lie further from one edge or both than is given, and one just inside the true gap may be missed. The edges' error also passes into the formation energies of charged states, and of those with a shallow or localised carrier."], "on_the_method": {"known_error": "This sort of defect wasn't checked systematically, but donors' levels deeper than 0.1 eV were 0.4 eV from measured ones on average, and anion vacancies' 0.6 eV; formation energies were 0.5 eV off for Schottky and Frenkel pairs, nearly all in halides, and a like calculation of neutral oxygen vacancies was 0.8 eV off."}}, "run_times": {"this_property": ["Our DFT code, r²SCAN single point, 2 runs (8 atoms): 11 s (75 k-points) and 11 s (192 k-points) on 4 vCPUs (AMD EPYC).", "Our DFT code, r²SCAN single point with band energies, 2 runs (8 atoms, 75 k-points): 9 s (bands at 3 k-points) and 17 s (bands at 58 k-points) on 4 vCPUs (AMD EPYC).", "Our DFT code, HSE06 single point with band energies (8 atoms, 75 k-points, bands at 2 k-points): 44 s on 16 vCPUs (AMD EPYC).", "Our DFT code, r²SCAN single point with band energies (8 atoms, 147 k-points, bands at 4 k-points): 9 s on 4 vCPUs (AMD EPYC).", "Our DFT code, r²SCAN DFPT Γ-point phonons, permittivity and Born charges with their ground state (8 atoms, 72 k-points, further k-points of its own for the field's response): 36 s on 16 vCPUs (AMD EPYC).", "pydefect, finite-size charge corrections, 10 runs: 2 to 3 s each on 4 vCPUs, summing to 23 s.", "Its runs, timed or not, include those on the perfect crystal, and any on an element, but not those behind its hull of competing phases."]}}